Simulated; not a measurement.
{"formula": "CoWTeO6", "space_group": "P2_12_12", "property": "orbital make-up of the electronic states", "method": {"name": "r²SCAN+U+rVV10 (U = 2.3 eV on Co and 3 eV on W), with Löwdin's projections of the states", "program": "our DFT code", "known_error": "In our tests on eleven compounds of Cr to Ni, VASP's U, which acts on other orbitals than our DFT code's, gave the d states 1 to 9 points more of the valence edge, in one made the lowest empty state another band's, and moved the d states' centre up by up to 0.4 eV and the anion's p down by up to 0.6 in the five where those were compared, while another choice of orbitals often changes a share by 10 to 60% of itself."}, "notes": ["Our DFT code projects the states on free atoms' orbitals, made orthogonal by Löwdin's method, and our own script averages over energy, so counts and shares are approximate.", "A shell's centre is the mean energy of the middle 80% of its filled states, over all its element's atoms, and its marks are the means around their 10% and 90% points. Its count includes its share of the bonds, so a formally empty shell has one too.", "What a shell has below the lowest energy that is counted, as in the 2s bands of N, O and F, is left out, so its count can be short.", "Energies are from the valence-band top, and states are counted down to −12 eV, or −17 for Te 5s. A shell may have gaps between its marks, so its centre is a mean and needn't be a level. Weight in a distant band can pull a mark far out, and the centre too.", "The U lowers the filled states of the shell that it acts on and raises the empty ones, so these figures depend on its size.", "The shares of the highest filled and the lowest empty state are means over any states that are degenerate with them. Those within 0.3 eV can differ, since a flatter band nearby can outweigh that state.", "The rest of the states lies in shells that aren't named, such as most elements' outer s, or in no orbital, as between the atoms. Most metals' empty p shells aren't projected on, so their neighbours' counts and shares take in part of that weight.", "These states are calculated without spin–orbit coupling, which would split Te 5p and W 5d.", "The remaining notes are on the crystal's structure and ground state.", "In our tests on oxides, the gap in r²SCAN with a U missed measured ones by 0.5 eV on average, and was about as often too wide as too narrow.", "r²SCAN+U+rVV10 can choose the wrong magnetic order, or give one to a crystal that really has none."], "caution": "The crystal's structure or ground state is in some doubt; see the notes after the results.", "structure": {"cell": {"a": 5.071, "b": 5.213, "c": 8.72}, "sites": [["Co", "2a", 0, 0, 0.0214], ["W", "2b", 0, 0.5, 0.6922], ["Te", "2b", 0, 0.5, 0.2528], ["O", "4c", 0.1613, 0.2894, 0.571], ["O", "4c", 0.2192, 0.6838, 0.1114], ["O", "4c", 0.2464, 0.1883, 0.2025]], "relaxed_in": "r²SCAN+U+rVV10 (U = 2.3 eV on Co and 3 eV on W)", "starting_structure": "a calculated one from the Open Quantum Materials Database"}, "values": {"filled_shells": {"Co 3d": {"electrons_per_atom": 7.2, "centre_eV": -2.42, "lower_mark_eV": -5.0, "upper_mark_eV": -0.3}, "W 5d": {"electrons_per_atom": 3.1, "centre_eV": -4.43, "lower_mark_eV": -6.3, "upper_mark_eV": -2.4}, "Te 5s": {"electrons_per_atom": 1.4, "centre_eV": -8.11, "lower_mark_eV": -10.4, "upper_mark_eV": -0.8}, "Te 5p": {"electrons_per_atom": 1.8, "centre_eV": -4.73, "lower_mark_eV": -6.8, "upper_mark_eV": -1.0}, "O 2p": {"electrons_per_atom": 4.9, "centre_eV": -3.21, "lower_mark_eV": -6.0, "upper_mark_eV": -1.1}}, "shares_within_0.3_eV_of_the_valence_band_top_percent": {"Co 3d": 61, "O 2p": 33, "Te 5p": 2, "Te 5s": 1, "W 5d": 1, "the rest": 2}, "shares_within_0.3_eV_of_the_conduction_band_bottom_percent": {"W 5d": 40, "Te 5p": 24, "O 2p": 19, "Co 3d": 7, "the rest": 9}, "shares_of_the_highest_filled_state_percent": {"Co 3d": 53, "O 2p": 42, "Te 5p": 1, "Te 5s": 1, "W 5d": 1, "the rest": 2}, "shares_of_the_lowest_empty_state_percent": {"W 5d": 41, "Te 5p": 28, "O 2p": 19, "Co 3d": 1, "the rest": 10}}, "ground_state": {"method": "r²SCAN+U+rVV10", "program": "our DFT code", "energy_above_hull_meV_per_atom": 57, "magnetic_order": "antiferromagnetic"}, "notes_on_the_results": {"notes": ["The remaining notes are on the crystal's structure and ground state.", "The electrons with a U may settle in several states, and this is the lowest that a search found in this cell."]}, "run_times": {"this_property": ["Our DFT code, r²SCAN+U+rVV10 single point with density of states (18 atoms, 75 k-points, 847-point k-mesh for the density of states, spin-polarised): 2.1 min on 16 vCPUs (AMD EPYC)."]}}